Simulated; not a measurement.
{"formula": "La2AgGaS5", "space_group": "Cmc2_1", "property": "spontaneous polarisation and its reversal", "method": {"name": "r²SCAN, by the Berry phase along a path from a relaxed non-polar structure, at 0 K", "program": "The DFT code, with our own scripts for that structure, the path, the branch and the barrier", "known_error": "In our tests on 22 ferroelectric phases, the polarisation at 0 K was typically 28% from the one measured at finite temperature and usually too high, by half or more in all five with barriers under 5 meV per atom. At worst it was 6.6 times the measured one in SrBi₂Ta₂O₉ and 3.5 times in Sn₂P₂S₆, or 1.9 and 2.3 times other published values, which we took up only after seeing those misses. No measurement tests the barrier or the field."}, "notes": ["The polarisation is the change from the reference, a non-polar structure halfway to the reversed crystal, on the one branch that the Berry phase follows over 6 points of a path from there to the crystal, which are interpolated and not relaxed. It is the charge that this route carries, and one that moves other atoms, or turns whole molecules, can give another size or the opposite sign.", "The reference was relaxed with its symmetry held, and is given with its own axes, origin and order of sites.", "The ideal field comes from the path's steepest slope of the energy against the polarisation, with the whole crystal turning over at once. Real crystals switch at far lower fields, by moving the walls between domains, if they don't break down first.", "Of five far references that were found, DFT was given only the two that a learned potential, PET-OMat, chose after relaxing each itself. No value here is the potential's.", "References were sought only in the crystal's primitive cell. An antipolar order that needs a larger cell wasn't tried, and could lie far lower, even below the crystal.", "The remaining notes are on the crystal's structure and ground state.", "r²SCAN puts Cu's and Ag's filled d levels too high, so such a compound's gap is typically 0.6 to 1.1 eV too narrow, and can close."], "caution": "Some of these results are doubtful; see the notes after them.", "structure": {"cell": {"a": 3.954, "b": 17.635, "c": 11.471}, "sites": [["Ag", "4a", 0, 0.2261, 0], ["La", "4a", 0, 0.1215, 0.34], ["La", "4a", 0, 0.128, 0.7231], ["Ga", "4a", 0, 0.4341, 0.5735], ["S", "4a", 0, 0.0409, 0.9701], ["S", "4a", 0, 0.2916, 0.3473], ["S", "4a", 0, 0.3194, 0.6642], ["S", "4a", 0, 0.3674, 0.0266], ["S", "4a", 0, 0.4982, 0.7475]], "relaxed_in": "r²SCAN", "starting_structure": "a calculated one from the Alexandria database"}, "values": {"spontaneous_polarisation_μC_per_cm2": 41.8, "switching_barrier_upper_bound_meV_per_atom": 66.9, "polar_well_depth_upper_bound_meV_per_atom": 18.9, "ideal_switching_field_upper_bound_MV_per_cm": 38.8, "its_components_along_the_axes_μC_per_cm2": {"c": 41.8}, "quanta_between_branches_μC_per_cm2": {"c": 46.0}, "shifts_along_the_polarisation_Å": {"Ag": -0.01, "La1": 0.4, "La2": 0.3, "Ga": 0.83, "S1": -0.36, "S2": 0.07, "S3": 0.03, "S4": 0.29, "S5": -0.04}, "reference_band_gap_eV": 1.21, "reference_energy_above_the_crystal_meV_per_atom": 18.9, "reference_structure": {"space_group": "Cmcm", "cell": {"a": 3.958, "b": 18.858, "c": 10.969}, "sites": [["Ag", "4c", 0, 0.2604, 0.25], ["La", "8f", 0, 0.3958, 0.5538], ["Ga", "4c", 0, 0.8932, 0.25], ["S", "4a", 0, 0, 0], ["S", "4c", 0, 0.1302, 0.25], ["S", "4c", 0, 0.4588, 0.25], ["S", "8f", 0, 0.1852, 0.5898]]}}, "ground_state": {"method": "r²SCAN", "program": "dft", "energy_above_hull_meV_per_atom": 42, "magnetic_order": "none"}, "notes_on_the_results": {"notes": ["The shifts of the crystal's sites run from the reference to the crystal, and are measured from the mean of the S atoms. The largest shift in any direction is 1.10 Å, of Ga.", "The path has a hump, 46% of the way from the crystal to the reference. It may be far smaller or absent on a better path, and another route could be easier. Without the hump, the barrier would be the reference's own height.", "The path has a gap at every point that was calculated.", "The search went on to far references, which take a large shear, or a shift of over 1.2 Å for some atom or 0.56 Å as a root mean square. Their paths' values are printed only for comparison, since a real crystal may well not switch by so long a route.", "A far one, in space group C2/c, lies 266 meV per atom above the crystal. Its unrelaxed path's barrier is 266 meV per atom, and it carries 50.1 μC/cm².", "A far one, in space group C2/c, lies 210 meV per atom above the crystal. It gives no polarisation, since it has no gap, or one under 0.15 eV, in r²SCAN (whose gaps are usually too narrow)."]}, "run_times": {"this_property": ["r²SCAN relaxation, 2 runs (18 atoms, 24 k-points): 21 s (2 steps) and 85 s (12 steps) on 4 vCPUs (Intel Xeon).", "r²SCAN relaxation, 4 runs (18 atoms): from 15 s (60 k-points, 2 steps) to 40 s (108 k-points, 5 steps) on 16 vCPUs (Intel Xeon), summing to 2.0 min.", "r²SCAN single point (18 atoms, 120 k-points): 48 s on 4 vCPUs (Intel Xeon).", "r²SCAN single point, 2 runs (18 atoms): 20 s (108 k-points) and 33 s (240 k-points) on 16 vCPUs (Intel Xeon).", "r²SCAN single point with band energies, 6 runs (18 atoms): from 11 s (81 k-points, bands at 5 k-points) to 85 s (108 k-points, bands at 212 k-points) on 16 vCPUs (Intel Xeon), summing to 3.5 min.", "r²SCAN single point with band energies (18 atoms, 24 k-points, bands at 5 k-points): 15 s on 4 vCPUs (Intel Xeon).", "r²SCAN single point with Berry-phase polarisation, 16 runs (18 atoms, 147 k-points): 16 to 50 s each on 16 vCPUs (Intel Xeon), summing to 7.7 min.", "The learned potential PET-OMat, screening of polarisation-switching paths (18 atoms, 5 paths): 28 s on 4 vCPUs (AMD EPYC).", "Together these used 4.0 vCPU-hours."]}}